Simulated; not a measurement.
{"formula": "TaV2", "space_group": "Fd-3m", "property": "relaxed structure and ground state", "method": {"name": "BEEF-vdW", "program": "VASP 6.6.1", "in_general": "The crystal is relaxed with density functional theory in VASP, a plane-wave PAW code, using BEEF-vdW, a nonlocal van der Waals functional that was trained on molecules, solids and surfaces, with spin. DFT starts from a learned potential's guess (PET-MAD or PET-OMat) where that lies near the starting structure, and from the starting structure too where the guess goes far. A few collinear magnetic orders are tried wherever a moment survives, and the relaxation keeps the starting symmetry unless such an order lowers it. All this is at 0 K, for perfectly ordered crystals, without zero-point energy, spin–orbit coupling or a Hubbard U. VASP gives the energies, forces and stresses, and our own optimiser moves the atoms and the cell, with the stress corrected for the finite cutoff."}, "structure": {"origin_choice": 2, "cell": {"a": 7.136}, "sites": [["Ta", "8a", 0.125, 0.125, 0.125], ["V", "16d", 0.5, 0.5, 0.5]], "relaxed_in": "BEEF-vdW", "starting_structure": "a measured one from the Crystallography Open Database", "before_relaxation": {"space_group": "Fd-3m", "origin_choice": 2, "cell": {"a": 7.16}, "sites": [["Ta", "8a", 0.125, 0.125, 0.125], ["V", "16d", 0.5, 0.5, 0.5]]}}, "values": {"volume_Å3_per_atom": 15.14, "density_g_per_cm3": 10.34, "formation_energy_eV_per_atom": -0.108, "band_gap_eV": 0.0, "magnetic_order": "none"}, "measured": ["Measured at an unlisted temperature: a = 7.160 Å (Vestnik Moskovskogo Universiteta, Khimiya 11, 696, 1970; COD 1527465). The relaxed volume is 1.0% smaller."], "notes_on_the_results": {"notes": ["Relaxed TaV₂: space group Fd-3m, 6 atoms in the primitive cell, 15.14 Å³ per atom, 10.34 g/cm³", "Neighbours: Ta has 12 V at 2.96 Å and 4 Ta at 3.09 Å. V has 6 V at 2.52 Å and 6 Ta at 2.96 Å [icosahedron].", "Formation energy: −0.108 eV per atom, from bcc Ta (space group Im-3m) and bcc V (space group Im-3m).", "Magnetism: no moments. No lower state came from starting with parallel or opposed spins. The first, coarse run had moments, which died in the relaxation.", "Band gap (BEEF-vdW): none, so it is a metal. The density of states at the Fermi level, averaged over about 0.1 eV, is 1.77 per eV per atom."]}, "run_times": {"this_calculation": ["VASP, BEEF-vdW single point, 10 runs: from 26 s (6 atoms, 8×8×8 k-mesh, light settings) to 3.8 min (12 atoms, 216 k-points, spin-polarised, light settings) on 16 vCPUs, summing to 17 min.", "The learned potential PET-OMat, finite-difference Hessian to precondition DFT's relaxation, 2 runs (6 atoms): 8 to 9 s each on 4 vCPUs (Intel Xeon).", "VASP, BEEF-vdW relaxation, 2 runs (6 atoms, 6×6×6 k-mesh, spin-polarised, 3 steps): 2.0 to 3.1 min each on 16 vCPUs.", "VASP, BEEF-vdW single point with band energies (6 atoms, 8×8×8 k-mesh, bands at 68 k-points): 75 s on 16 vCPUs (AMD EPYC).", "Together these used 6.2 vCPU-hours."]}}